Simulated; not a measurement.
{"formula": "YbCd6", "space_group": "I23", "property": "the elastic constants, and the bulk, shear and Young's moduli, in HSE06", "method": {"name": "small strains in HSE06, starting from the crystal as relaxed in HSE06", "program": "dft", "run_in": "HSE06", "in_general": "The crystal is relaxed in HSE06, with D3 dispersion if its ground state is in HSE06+D3 or has layers, chains or molecules, and strained slightly along each independent direction, in its magnetic order. Each cell's atoms are relaxed on a coarse k-mesh, and r²SCAN's change of stress on a fine one corrects for that, except in magnetic, correlated or nearly gapless insulators. The moduli are Hill's means at 0 K. The DFT code relaxes the crystal and each strained cell's atoms, and gives the stresses. Our own scripts combine them and fit the constants.", "caveats": ["In the real crystal, the Cd₄ tetrahedron at the centre of each cluster takes several orientations at random. Here they all have the same idealised one, with corners on the threefold axes."]}, "values": {"bulk_modulus_in_HSE06_in_GPa": null, "shear_modulus_in_HSE06_in_GPa": null, "Young's_modulus_in_HSE06_in_GPa": null}, "structure": {"cell": {"a": 15.797}, "sites": [["Yb", "24f", -0.0016, 0.1874, 0.3002], ["Cd", "24f", 0, 0.2389, 0.0928], ["Cd", "8c", 0.4341, 0.4341, 0.4341], ["Cd", "24f", 0.1997, 0.1174, 0.3401], ["Cd", "8c", 0.1576, 0.1576, 0.1576], ["Cd", "24f", -0.0014, 0.4046, 0.3427], ["Cd", "12d", 0.4077, 0, 0], ["Cd", "8c", 0.8283, 0.8283, 0.8283], ["Cd", "24f", 0.8002, 0.8841, 0.6545], ["Cd", "12e", 0.1852, 0, 0.5]], "relaxed_in": "HSE06", "starting_structure": "one of 1971 from the Crystallography Open Database, in which we moved one misplaced Cd site"}, "notes_on_the_results": {"notes": ["There are no elastic constants in HSE06. The strained cells are first relaxed in r²SCAN, from HSE06's structure. There a strain of about 2% moves atoms by up to 0.89 Å, too far for the stresses to be taken as linear in it. So in that functional, and at that lattice, the crystal is very soft along that motion, or unstable. Atoms of the site Cd2 move furthest, one of them roughly along [210], under the strain ε₃ = −2%, ε₆ = +3%."]}, "run_times": {"this_calculation": ["r²SCAN relaxation in a fixed cell for the elastic constants (84 atoms, 4×4×4 k-mesh, 5 steps): 76 min on 16 vCPUs (Intel Xeon).", "r²SCAN relaxation in a fixed cell for the elastic constants, 2 runs (84 atoms, 4×4×4 k-mesh): 5.5 h (13 steps) and 7.8 h (11 steps) on 32 vCPUs.", "Together these used 445 vCPU-hours."]}}